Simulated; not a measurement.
{"formula": "C10H22Cl4Cu2N2", "space_group": "P2_1/c", "property": "spin–orbit splittings at the band edges", "method": {"name": "r²SCAN with spin–orbit coupling", "program": "dft", "known_error": "In our tests on 11 semiconductors with no atom heavier than tellurium, r²SCAN's split-off energies were typically 5% under the measured ones (in Carrier and Wei, arXiv:cond-mat/0403409), while its gaps are usually too narrow, and its spin splittings have had only one test against measurement (Sakano et al., arXiv:1205.3005)."}, "notes": ["The bands, and so the gap, were made self-consistent with spin–orbit coupling, with no atom moved.", "The crystal has an inversion, which with time reversal keeps every level twofold, so no band's spins are split.", "Coordinates of k are in the reciprocal axes of the conventional cell.", "The remaining notes are on the crystal's structure and ground state.", "r²SCAN binds monovalent Cu in halides too weakly against divalent Cu and the metal, by 0.3 to 0.5 eV for each Cu atom in our tests against measurement. So it makes the real CuCl, CuBr and CuI unstable, and halides with less Cu too stable.", "r²SCAN+rVV10 puts Cu's and Ag's filled d levels too high, so such a compound's gap is typically 0.6 to 1.1 eV too narrow, and can close."], "structure": {"cell": {"a": 8.453, "b": 15.594, "c": 5.835, "beta": 99.29}, "sites": [["N", "4e", 0.1655, 0.1334, 0.2425], ["H", "4e", 0.0245, 0.024, 0.254], ["H", "4e", 0.093, 0.1591, 0.0999], ["H", "4e", 0.1256, 0.1564, 0.3899], ["H", "4e", 0.1682, 0.0175, 0.0641], ["H", "4e", 0.2394, 0.0131, 0.5956], ["H", "4e", 0.249, 0.573, 0.9037], ["H", "4e", 0.3328, 0.2324, 0.2552], ["H", "4e", 0.3619, 0.146, 0.0688], ["H", "4e", 0.4219, 0.1394, 0.6011], ["H", "4e", 0.4322, 0.6446, 0.0819], ["H", "4e", 0.4648, 0.0045, 0.2361], ["Cu", "4e", 0.1879, 0.7334, 0.7388], ["C", "4e", 0.1481, 0.0382, 0.2359], ["C", "4e", 0.2668, 0.504, 0.9239], ["C", "4e", 0.3331, 0.1628, 0.2392], ["C", "4e", 0.4389, 0.0226, 0.4089], ["C", "4e", 0.4486, 0.1202, 0.4304], ["Cl", "4e", 0.0473, 0.168, 0.7154], ["Cl", "4e", 0.2851, 0.6588, 0.4607]], "relaxed_in": "r²SCAN+rVV10", "starting_structure": "a measured one from the Crystallography Open Database"}, "values": {"r²SCAN_gap_without_the_coupling_eV": 3.16, "r²SCAN_gap_with_the_coupling_eV": 3.14, "valence_top_at": "zone-boundary point k = (0.5, 0, 0)", "conduction_bottom_at": "Γ", "valence_spin_splitting_meV": 0, "valence_spin_splitting_coefficient_α_eV_Å": 0, "conduction_spin_splitting_meV": 0, "conduction_spin_splitting_coefficient_α_eV_Å": 0}, "ground_state": {"method": "r²SCAN+rVV10", "program": "dft", "energy_above_hull_meV_per_atom": 69, "magnetic_order": "none"}, "notes_on_the_results": {"notes": ["Without the coupling, neither edge is a threefold level that lies clear of the other bands, so no split-off energy is given."]}, "run_times": {"this_property": ["r²SCAN single point, 2 runs (80 atoms): 10 s (12 k-points) and 22 s (56 k-points) on 16 vCPUs (AMD EPYC).", "r²SCAN single point with band energies, 2 runs (80 atoms, 12 k-points): 14 s (bands at 10 k-points) and 30 s (bands at 46 k-points) on 16 vCPUs (AMD EPYC).", "r²SCAN+SOC single point with band energies (80 atoms, 12 k-points, with a search for the band edges over many further k-points): 32 s on 16 vCPUs (AMD EPYC).", "Together these used 29 vCPU-minutes."]}}